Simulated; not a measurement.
{"formula": "CsAu(IO3)4", "space_group": "C2", "property": "orbital make-up of the electronic states", "method": {"name": "r²SCAN, with Löwdin's projections of the states", "program": "our DFT code", "known_error": "In our tests on 61 crystals, our DFT code and VASP agreed within 0.05 eV on a centre and 1 point on a share nine times in ten, but another choice of orbitals often changes a share by 10 to 60% of itself, and typically moves a centre by 0.1 eV, or by 0.3 for an early metal's d and 0.7 for a metal's p."}, "notes": ["Our DFT code projects the states on free atoms' orbitals, made orthogonal by Löwdin's method, and our own script averages over energy, so counts and shares are approximate.", "A shell's centre is the mean energy of the middle 80% of its filled states, over all its element's atoms, and its marks are the means around their 10% and 90% points. Its count includes its share of the bonds, so a formally empty shell has one too.", "What a shell has below the lowest energy that is counted, as in the 2s bands of N, O and F, is left out, so its count can be short.", "Energies are from the valence-band top, and states are counted down to −12 eV, or −17 for Cs 5p. A shell may have gaps between its marks, so its centre is a mean and needn't be a level. Weight in a distant band can pull a mark far out, and the centre too.", "The shares of the highest filled and the lowest empty state are means over any states that are degenerate with them. Those within 0.3 eV can differ, since a flatter band nearby can outweigh that state.", "The rest of the states lies in shells that aren't named, such as most elements' outer s, or in no orbital, as between the atoms. Most metals' empty p shells aren't projected on, so their neighbours' counts and shares take in part of that weight.", "The empty d shell of Cs isn't projected on, so the other atoms' shares take in part of that weight.", "These states are calculated without spin–orbit coupling, which would split Au 5d, Cs 5p and I 5p.", "The remaining notes are on the crystal's structure and ground state.", "In our tests on compounds of Rh, Ir, Pd, Pt or Au with oxygen or a halogen, the gap in r²SCAN was typically 30 to 50% narrower than HSE06's, which may itself be too wide."], "caution": "The crystal's structure or ground state is in some doubt; see the notes after the results.", "values": {"filled_shells": {"Cs 5p": {"electrons_per_atom": 6.0, "centre_eV": -5.18, "lower_mark_eV": -5.7, "upper_mark_eV": -3.6}, "Au 5d": {"electrons_per_atom": 8.8, "centre_eV": -3.36, "lower_mark_eV": -6.2, "upper_mark_eV": -0.8}, "I 5p": {"electrons_per_atom": 2.3, "centre_eV": -4.76, "lower_mark_eV": -7.5, "upper_mark_eV": -2.0}, "O 2p": {"electrons_per_atom": 4.9, "centre_eV": -2.15, "lower_mark_eV": -5.7, "upper_mark_eV": -0.4}}, "shares_within_0.3_eV_of_the_valence_band_top_percent": {"O 2p": 82, "Au 5d": 9, "I 5p": 3, "the rest": 6}, "shares_within_0.3_eV_of_the_conduction_band_bottom_percent": {"O 2p": 46, "Au 5d": 35, "I 5p": 9, "the rest": 9}, "shares_of_the_highest_filled_state_percent": {"O 2p": 79, "Au 5d": 17, "I 5p": 1, "the rest": 3}, "shares_of_the_lowest_empty_state_percent": {"O 2p": 45, "Au 5d": 35, "I 5p": 11, "the rest": 10}}, "structure": {"cell": {"a": 13.882, "b": 5.673, "c": 8.477, "beta": 108.63}, "sites": [["Cs", "2a", 0, -0.0013, 0], ["Au", "2b", 0, 0.8193, 0.5], ["I", "4c", 0.155, 0.5262, 0.349], ["I", "4c", 0.1788, 0.5765, 0.8308], ["O", "4c", 0.0334, 0.455, 0.2042], ["O", "4c", 0.0986, 0.8389, 0.7283], ["O", "4c", 0.1184, 0.8257, 0.4139], ["O", "4c", 0.1517, 0.3624, 0.5292], ["O", "4c", 0.202, 0.699, 0.0361], ["O", "4c", 0.2069, 0.1661, 0.2076]], "relaxed_in": "r²SCAN", "starting_structure": "a measured one from the Crystallography Open Database"}, "ground_state": {"method": "r²SCAN", "program": "our DFT code", "energy_above_hull_meV_per_atom": 5, "magnetic_order": "none"}, "notes_on_the_results": {"notes": ["The highest energy at which Cs 5p holds most of the states is −5.33 eV, with no empty range between that and the next filled states.", "The remaining notes are on the crystal's structure and ground state.", "The crystal lies 5 meV per atom above another structure of this formula, a measured one (COD 4336344) in space group P-1."]}, "run_times": {"this_property": ["Our DFT code, r²SCAN single point with density of states (18 atoms, 75 k-points, 847-point k-mesh for the density of states): 87 s on 16 vCPUs (AMD EPYC)."]}}